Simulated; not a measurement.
{"property": "capture of carriers at a defect's level", "host": "wurtzite AlN", "formula": "AlN", "space_group": "P6_3mc", "defect": "B on a site of Al next to Be on a site of Al", "symbol": "B_Al–Be_Al", "level": "(0/-1)", "series": ["Capture at the levels of B_Al–Be_Al in wurtzite AlN", "Capture at the (0/-1) level of B_Al in wurtzite AlN, alone and with a neighbouring defect", "Capture at the (0/-1) level of Be_Al in wurtzite AlN, alone and with a neighbouring defect"], "method": "Every value is calculated by DFT, and not measured, in our plane-wave PAW DFT code. Each is under its method's name: the screened hybrid HSE06; DD-r²SCAN, which is r²SCAN with a share of 1/ε∞ = 0.236 of unscreened exact exchange; the middle-range hybrid HISS; or plain r²SCAN, whose gap is too narrow. The cell has 160 sites, on r²SCAN's lattice, with one mean-value k-point and smooth cutoffs centred on 480 eV (HSE06 and HISS) and 510 eV (DD-r²SCAN and r²SCAN). Each charge's start came from a search of many sites, shapes and spins in r²SCAN and HSE06, on an earlier build. HSE06 relaxed those starts. To find two states that a downhill path joins, one charge's structure is then given the other charge and relaxed. Each method relaxed both states at those spins, and followed each along the line through the minima, with closed shells kept unpolarised. Lower electronic states were searched for at both minima's structures, and not at the other points. The points take a looser SCF tolerance than the default, which moved a test's energy by under 0.2 meV. Where the carrier leaves its orbital on the defect, the difference of the two curves is extended as a straight line. Levels have Kumagai and Oba's correction (Phys. Rev. B 89, 195205), and count from that method's own band edges. The ions beyond the cell are added, as a second vibration that a point charge displaces, to the relaxation energies, Huang–Rhys factors, light, barriers and cross-sections. Cross-sections follow Alkauskas, Yan and Van de Walle (Phys. Rev. B 90, 075202), on each method's anharmonic curves. All take HSE06's electron–phonon coupling with the bands within 26 meV of the edge, uncorrected for the cell's charge, and a point charge's Sommerfeld factor at HSE06's harmonic mean mass. That analysis is by our own code. There is no spin–orbit coupling, dispersion term, vibrational entropy or narrowing of the gap by vibrations.", "lab_check": {"result": "This kind missed most of the marks that were set before it was compared with measurements. Only its levels passed. The figures are HSE06's, mostly for Si, Ge and GaN, and no gate oxide or silicon nitride was checked.", "levels": "Passed in HSE06 and DD-r²SCAN, and missed in the other two. 55 of 57 were found, and missed by 0.13 eV on average (10% of the gap), and by up to 0.67. DD-r²SCAN's missed by 0.13, HISS's by 0.18 and r²SCAN's by 0.28. Differences within a host missed by 0.14 eV, which is 90% of their mean size, though those over 0.2 eV had the right sign in 93% of pairs. The only three in oxides (Ga₂O₃ and ZnO) were all about 0.4 eV too shallow (34 to 71% of their depth). HSE06's gaps of GaN and AlN are 8% too narrow, and the other hybrids' 5 to 16% too wide. Oxides' gaps may be further off.", "relaxation_energies": "Missed. 20 were too large by 0.17 eV on average (53% of the measured mean), as an offset and not a factor, and the other hybrids' were larger still. In GaN about 0.07 eV of that comes from how the measured ones are defined. Changes within a host were good to 28%, and those over 0.1 eV had the right sign in 96% of pairs. Ten phonon energies were 37% too low, largely as they leave out the ions beyond the cell.", "light": "Missed. All 16 energies were too low, by 0.45 eV on average (17%; DD-r²SCAN's missed by 12% and HISS's by 11%) and by up to 1.3 in ZnO, though changes over 0.2 eV within a host all had the right sign. Ten widths in GaN were within 11% on average, but their order was unreliable.", "cross_sections": "Missed badly. 30 of 44 got a value. The 16 that release under three times their relaxation energy were off by a median factor of 10, and by up to 10⁵. The other 14 were off by a median factor of about 6,000, and by up to 10¹⁰ or more, nearly all too low, as were all 7 at attractive centres.", "barriers": "Missed. The cross-sections' own had a value for only 11, which missed by 0.02 eV on average, or as much as their size. Of the 16 classical barriers on the curves, 8 were under 0.1 eV, and the rest were 0.12 to 2.3 eV. So a high barrier or a small cross-section here doesn't show that the real capture is slow."}, "known_error": "A random sample, of 69 levels of 25 defects, was repeated in HSE06 in a cell about twice as large, at one k-point. In gaps over 2 eV the levels moved by 0.3% of the gap on average, the relaxation energies by 1.5% of their mean and the barriers by 5% of theirs. In narrower gaps those were 1.3%, 7% and 27%, the last mostly in a few cases. Cross-sections typically moved under twofold, but at worst by over 10⁵ (in Ge). By the later, fuller set of those repeats, about one in nine distances between the minima, and one in seven Huang–Rhys factors, moved by 10% or more. Searching 26 crossings in all coordinates changed their barriers by about 20% of their mean, and lowered 5 by over 0.1 eV. In a small cell, VASP's HSE06 repeated 172 sums of the two relaxation energies to 0.3% of their mean in the wider gaps, and to 0.5% in the narrower. In one more it ended in another electronic state, and was 55% higher. A barrier that rests on an extended curve is rough. Searching 61 defects again, with three times the random moves, found a lower state at 7 of their 183 stable charges (4%).", "definitions": "Q is the mass-weighted distance along the straight line from the higher charge's minimum (x = 0) to the lower's (x = 1). A charge's relaxation energy is its energy at the other's structure above its own minimum. Its phonon energy is from the cell's curvature along Q about that minimum, and its Huang–Rhys factor counts the phonons in its relaxation. A barrier on the curves is the least classical energy at which the two states meet, with the carrier at its band's edge. Tunnelling or a crossing off the line can make a real activation energy far lower, and a repulsive centre's field adds to it. Marcus's is (released − λ)²/4λ, for the mean relaxation energy λ, where the two are within twofold. A capture is inverted if it releases more than the final charge's relaxation energy. Light's energies are vertical ones, between the level and that band's edge. They're given where they lie in the gap and both charges keep the carrier on the defect, and don't show that it glows. A width is at half height, for a Gaussian. It takes one vibration along the line for all those in the cell, and so is narrower than they would give wherever soft and stiff ones both take part. A cross-section is for direct capture by many phonons alone, into one final structure, and is the coefficient over √(3kT/m), with the density-of-states mass. It leaves out capture through excited or hydrogen-like states, other vibrations, Auger capture and light, so a real one can be far larger. The carrier is taken to be in its band, though many oxides trap holes by themselves. A host's atom between the sites, with an empty site beside it, has sometimes just swung aside by about 1 Å, with its bonds whole. A small v is a vacancy.", "notes_with_values_in_HSE06_unless_they_name_another_method": ["Some of these results are doubtful; see the notes after them."], "band_gap_eV": {"HSE06": 5.59, "DD-r²SCAN": 6.65, "HISS": 6.62, "r²SCAN": 4.91}, "level_above_valence_band_eV": {"HSE06": 1.51, "DD-r²SCAN": 2.1, "HISS": 2.05, "r²SCAN": 0.98}, "distance_between_the_minima_u½Å": {"HSE06": 2.13, "DD-r²SCAN": 2.12, "HISS": 2.14, "r²SCAN": 2.04}, "longest_move_of_an_atom_Å": {"HSE06": 0.44, "DD-r²SCAN": 0.43, "HISS": 0.44, "r²SCAN": 0.42}, "part_of_each_relaxation_energy_from_ions_beyond_the_cell_eV": 0.2, "states": [{"charge": 0, "net_spin_μB": 1, "structure_in_HSE06": "One Be lies 0.45 Å from a 4-fold site of Al, with 3 N at 1.70 to 1.71 Å. One B lies on a 4-fold site of Al, with 4 N at 1.60 to 1.66 Å. Those two atoms are 3.56 Å apart.", "relaxation_is_a_rough_one_from_an_extended_curve_in": "r²SCAN", "relaxation_energy_eV": {"HSE06": 1.31, "DD-r²SCAN": 1.49, "HISS": 1.62, "r²SCAN": 1.08}, "phonon_energy_meV": {"HSE06": 51, "DD-r²SCAN": 54, "HISS": 54, "r²SCAN": 50}, "Huang_Rhys_factor": {"HSE06": 23.0, "DD-r²SCAN": 26.0, "HISS": 28.0, "r²SCAN": 19.0}}, {"charge": -1, "net_spin_μB": 0, "structure_in_HSE06": "One Be lies on a 4-fold site of Al, with 4 N at 1.79 to 1.98 Å. One B lies on a 4-fold site of Al, with 4 N at 1.62 to 1.72 Å. Those two atoms are 3.04 Å apart.", "relaxation_energy_eV": {"HSE06": 1.18, "DD-r²SCAN": 1.22, "HISS": 1.25, "r²SCAN": 1.12}, "phonon_energy_meV": {"HSE06": 51, "DD-r²SCAN": 51, "HISS": 51, "r²SCAN": 52}, "Huang_Rhys_factor": {"HSE06": 21.0, "DD-r²SCAN": 22.0, "HISS": 22.0, "r²SCAN": 20.0}}], "electron_capture": {"reaction": "B_Al–Be_Al(0) + e⁻ → B_Al–Be_Al(-1)", "centre": "neutral", "energy_released_eV": {"HSE06": 4.09, "DD-r²SCAN": 4.55, "HISS": 4.56, "r²SCAN": 3.93}, "barrier_on_the_curves_eV": {"HSE06": "over 2.5", "DD-r²SCAN": "over 2.5", "HISS": "over 2.5", "r²SCAN": "over 2.5"}, "Marcus's_barrier_eV": {"HSE06": 1.62, "DD-r²SCAN": 1.88, "HISS": 1.71, "r²SCAN": 1.82}, "emitted_light_eV": {"HSE06": 2.9, "DD-r²SCAN": 3.33, "HISS": 3.32, "r²SCAN": 2.8}, "its_width_at_0_K_eV": {"HSE06": 0.55, "DD-r²SCAN": 0.56, "HISS": 0.57, "r²SCAN": 0.55}, "absorbed_light_that_frees_the_carrier_eV": {"HSE06": 5.4, "DD-r²SCAN": 6.05, "HISS": 6.18}, "doubts_on_the_cross_section": "In HSE06 the capture releases over three times its relaxation energy, where one vibration gives far too little, and other routes usually take over.", "direct_multiphonon_cross_section_at_300_K_cm²": {"HSE06": "under 1e-24", "DD-r²SCAN": "under 1e-24", "HISS": "under 1e-24", "r²SCAN": "under 1e-24"}, "in_HSE06": {"coupling_eV_per_u½Å": 0.0055, "coupling_taken_at": "B_Al–Be_Al(0)", "Sommerfeld_factor_at_300_K": 1.0}}, "hole_capture": {"reaction": "B_Al–Be_Al(-1) + h⁺ → B_Al–Be_Al(0)", "centre": "attractive", "energy_released_eV": {"HSE06": 1.51, "DD-r²SCAN": 2.1, "HISS": 2.05, "r²SCAN": 0.98}, "barrier_rests_on_an_extended_curve_in": "HSE06, DD-r²SCAN, HISS and r²SCAN", "barrier_on_the_curves_eV": {"HSE06": 0.0, "HISS": 0.04, "r²SCAN": 0.0}, "Marcus's_barrier_eV": {"HSE06": 0.01, "DD-r²SCAN": 0.1, "HISS": 0.07, "r²SCAN": 0.0}, "emitted_light_eV": {"HSE06": 0.2, "DD-r²SCAN": 0.6, "HISS": 0.43}, "absorbed_light_that_frees_the_carrier_eV": {"HSE06": 2.69, "DD-r²SCAN": 3.31, "HISS": 3.3, "r²SCAN": 2.1}, "doubts_on_the_cross_section": "A value over 2.7e-14 cm² passes what s-wave scattering allows at 300 K, so it only shows that the capture is very fast.", "direct_multiphonon_cross_section_at_300_K_cm²": {"HSE06": 3.1e-13, "DD-r²SCAN": 4.2e-14, "HISS": 1.3e-13, "r²SCAN": 3.5e-13}, "its_range_among_the_hybrids_in_decades": 0.9, "in_HSE06": {"coupling_eV_per_u½Å": 0.044, "coupling_taken_at": "B_Al–Be_Al(0)", "Sommerfeld_factor_at_300_K": 16.0, "coefficient_at_300_K_cm³_per_s": 2.8e-06, "cross_section_cm²": {"150 K": 6.3e-13, "450 K": 1.9e-13}, "its_activation_energy_near_300_K_eV": -0.03}}, "agreement_between_methods": {"the_level_lies": {"in the gap's lower half": "HSE06, DD-r²SCAN, HISS and r²SCAN"}, "the_lower_barrier_on_the_curves_is": {"the hole's": "HSE06, DD-r²SCAN, HISS and r²SCAN"}, "the_electron's_capture_is": {"inverted": "HSE06, DD-r²SCAN, HISS and r²SCAN"}, "the_hole's_capture_is": {"inverted": "HSE06, DD-r²SCAN and HISS", "not inverted": "r²SCAN"}, "range_of_λ_among_the_hybrids_as_percent_of_its_mean": 14}, "atoms_in_HSE06": {"orbital_that_takes_the_carrier": "By Löwdin's projections at x = 0.5 and one k-point, which can make like atoms differ, it has 64% on N1 (mostly p) and 8% on N4 (mostly p), and 2% on the half of the atoms that is furthest from the defect.", "bonds_and_near_distances_that_change_most_Å_from_0_to_-1": ["N1–Be1 2.734 → 1.975", "N7–Be1 1.706 → 1.871", "N5–Be1 1.697 → 1.790", "N6–Be1 1.701 → 1.794", "N4–B1 1.664 → 1.719", "Al1–N1 1.964 → 1.913"], "columns": "atom | place at x = 0, in Å from the defect's middle | move to x = 1, in Å | moments at x = 0 and 1, in μB | Bader charges likewise", "nearest_atoms": ["Be1 | -1.77 0.10 0.06 | 0.39 -0.15 -0.10 | 0.02 0.00 | 1.71 1.72", "B1 | 1.77 -0.10 -0.06 | -0.11 -0.03 -0.01 | 0.02 0.00 | 2.19 2.16", "N1 | 0.61 -1.00 -0.68 | -0.28 0.12 0.10 | 0.69 0.00 | -1.73 -2.38", "N2 | 1.72 -0.11 1.58 | -0.01 0.00 0.01 | 0.00 0.00 | -2.40 -2.40", "N3 | 1.72 1.46 -0.62 | -0.01 0.01 0.00 | 0.00 0.00 | -2.39 -2.39", "N4 | 3.11 -0.91 -0.62 | -0.03 0.00 0.01 | 0.08 0.00 | -2.33 -2.38", "N5 | -1.45 1.60 -0.65 | 0.03 0.02 -0.01 | 0.01 0.00 | -2.48 -2.48", "N6 | -1.43 -0.10 1.72 | 0.02 0.00 0.04 | 0.02 0.00 | -2.48 -2.48", "N7 | -2.92 -0.95 -0.65 | 0.03 -0.03 -0.01 | 0.01 0.00 | -2.48 -2.47", "Al1 | 0.20 -0.98 -2.60 | -0.03 0.01 0.11 | 0.03 0.00 | 2.48 2.47"]}, "curves_in_HSE06": {"columns": "x | Q in u½Å | the cell's energy in eV above its own minimum, of B_Al–Be_Al(0) | of B_Al–Be_Al(-1). Brackets mark a point that the curve leaves out, as one charge's electrons are changing their state there or before it, and a dash one that wasn't obtained.", "points": ["-1.31 | -2.79 | 2.594 | 5.380", "-0.96 | -2.05 | 1.399 | 3.820", "-0.64 | -1.35 | 0.605 | 2.618", "-0.32 | -0.68 | 0.152 | 1.698", "0.00 | 0.00 | 0.000 | 0.983", "0.25 | 0.53 | 0.087 | 0.569", "0.50 | 1.06 | 0.331 | 0.268", "0.75 | 1.59 | 0.697 | 0.074", "1.00 | 2.13 | (1.109) | 0.000", "1.35 | 2.88 | (1.426) | 0.238", "1.54 | 3.27 | – | 0.670", "1.71 | 3.63 | – | 1.490", "1.85 | 3.94 | – | 2.703"]}, "host_crystal": {"primitive_cell_Å": ["3.1071 0.0000 0.0000", "-1.5536 2.6908 0.0000", "0.0000 0.0000 4.9789"], "supercell_matrix": [[-4, 0, 0], [1, -2, 2], [2, 5, 0]], "nearest_image_Å": 12.4, "means_over_directions_in_r²SCAN": {"optical_permittivity": 4.24, "static_permittivity": 8.23, "mean_longitudinal_optical_phonon_meV": 113}, "masses_of_one_band_and_valley_in_HSE06": {"electron": {"density_of_states": 0.3, "harmonic_mean": 0.3}, "hole": {"density_of_states": 1.6, "harmonic_mean": 0.64}}}, "notes_on_the_results": {"notes_with_values_in_HSE06_unless_they_name_another_method": ["In HSE06 the carrier changes its orbital on the defect between the minima. The curves keep to one orbital, so barriers beyond that change are less sure."]}, "run_times": ["HSE06 relaxation and search for lower electronic states in our DFT code, 3 runs (160 atoms): 19 to 22 s each on one H100.", "HSE06 in our DFT code: both charges' relaxations, the points of both curves, and the searches for lower electronic states (160 atoms): 109 s on one H100.", "HSE06 relaxation of the perfect supercell, and band edges in the primitive cell, in our DFT code (160 atoms): 16 s on one H200.", "HSE06 electron–phonon couplings with the band edges in our DFT code (160 atoms): 84 s on one H100.", "DD-r²SCAN in our DFT code: both charges' relaxations, the points of both curves, and the searches for lower electronic states (160 atoms): 168 s on one H100.", "DD-r²SCAN relaxation of the perfect supercell, and band edges in the primitive cell, in our DFT code (160 atoms): 17 s on one H200.", "HISS in our DFT code: both charges' relaxations, the points of both curves, and the searches for lower electronic states (160 atoms): 244 s on one H100.", "HISS relaxation of the perfect supercell, and band edges in the primitive cell, in our DFT code (160 atoms): 34 s on one H200.", "r²SCAN in our DFT code: both charges' relaxations, the points of both curves, and the searches for lower electronic states (160 atoms): 545 s on 32 vCPUs (Intel Xeon Platinum 8375C).", "r²SCAN relaxation of the perfect supercell, and band edges in the primitive cell, in our DFT code (160 atoms): 12 s on one H200."]}